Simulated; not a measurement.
{"material": "amorphous Hf₅₈La₂₃Si₁₄Al₅ oxynitride with 50% N", "nominal_atomic_percent": {"Al": 2.01, "Hf": 23.31, "La": 9.24, "N": 29.9, "O": 29.9, "Si": 5.63}, "how_its_cells_were_made": "The learned potential PET-MAD-S 1.6 cooled 6 melts of about 98 atoms (starting temperature 4400 to 4500 K) at 97 to 99 K/ps, with its pressure corrected to DFT's, to 45% of their starting temperature, and then to 300 K in a few ps. VASP, in r²SCAN+rVV10 without spin, then relaxed each glass's atoms and volume at 0 K. Springs kept the hot anions from pairing. So fast a quench leaves more disorder than a real glass has, and the composition may really crystallise or unmix.", "cells": 6, "density": {"method": "The volume that VASP's r²SCAN+rVV10 gave after the learned potential's quench.", "known_error": "It was 4% from the measured density (root mean square) in 45 oxide glasses and dense films.", "g_per_cm3": 7.91}, "thermal_conductivity": {"method": "Calculated by the harmonic theory of Allen and Feldman, in r²SCAN+rVV10 without spin, by our plane-wave PAW DFT code. That relaxed each cell's atoms again at its volume, to 0.003 eV/Å, and found its force constants by perturbation theory, at 500 eV and Γ. They were interpolated to 4×4×4 wavevectors, with the long-ranged forces of the Born charges. A mode's diffusivity sums its couplings to the others by the heat flux, and we gave that sum's delta function a Gaussian's standard deviation of 1.1 to 1.2 meV, which is four spacings of the lower half of the modes. The modes have Bose–Einstein statistics, and the structure is frozen at every temperature. Anharmonicity, the long free paths of sound waves, any electrons' heat and a film's interfaces are left out.", "known_error": "It usually reads low, and it failed its check on films. For about 55 bulk oxide glasses at room temperature, it gave a median 0.8 of the measured value, and 0.65 to 1.1 for eight in ten. About a quarter of those were measured as diffusivities, which we multiplied by our own heat capacities. For 19 oxide and nitride films the median was 0.8 too, but that range was 0.5 to 1.6, and it predicted the changes between one laboratory's films no better than assuming none. In–Zn and In–Ga–Zn oxides read 0.45 to 0.75, and no oxide of Hf or Zr could be checked. Other temperatures are nearly unchecked, and the cold values can be much lower still, as Si₃N₄'s was at 100 K.", "numerical_tests": "In tests on three to fourteen oxide cells each, other k-points, a higher cutoff or HSE06 moved the value at 300 K by under 2%. Twice the atoms moved Al₂O₃'s by 2%, and SiO₂'s by −1 ± 8%. VASP's force constants, with our own sum, agreed within 3% in two cells.", "at_300_k_w_per_m_k": 0.7, "its_standard_error_over_the_cells": 0.01, "by_cell_at_300_k_w_per_m_k": {"1": 0.757, "2": 0.685, "3": 0.697, "4": 0.674, "5": 0.712, "6": 0.672}, "thermal_diffusivity_at_300_k_mm2_per_s": 0.313, "by_temperature_w_per_m_k": {"100 K": 0.363, "150 K": 0.485, "200 K": 0.579, "250 K": 0.649, "300 K": 0.7, "400 K": 0.764, "500 K": 0.801, "600 K": 0.823}}, "minimum_thermal_conductivity": {"method": "Cahill and Pohl's formula, for comparison, with the speeds of sound from Voigt's averages of VASP's r²SCAN+rVV10 elastic constants. For those a learned potential proposed how the ions follow a strain.", "known_error": "For about 75 oxides and nitrides, the value at 300 K was a median 1.0 times the measured one, and 0.7 to 1.6 for eight in ten. Such cells' Young's moduli average about a fifth under the measured ones, so the speeds are probably a tenth low.", "longitudinal_and_transverse_speeds_km_per_s": [4.86, 2.56], "at_300_k_w_per_m_k": 0.87, "at_high_temperature_w_per_m_k": 0.97}, "thermodynamics": {"method": "Our harmonic sums over the same r²SCAN+rVV10 modes of our DFT code, at constant volume.", "known_error": "They weren't checked against measurements. They leave out anharmonicity, expansion, the glass transition and the configurational entropy.", "heat_capacity_j_per_g_k": {"100 K": 0.126, "150 K": 0.181, "200 K": 0.224, "250 K": 0.258, "300 K": 0.283, "400 K": 0.316, "500 K": 0.336, "600 K": 0.348}, "vibrational_entropy_at_300_k_j_per_k_and_mole_of_atoms": 20.7, "zero_point_energy_mev_per_atom": 70.4}, "vibrations": {"method": "Our sums over the same harmonic r²SCAN+rVV10 modes and Allen–Feldman diffusivities of our DFT code, with the cells pooled. A participation ratio is 1 where all atoms share a mode's energy equally.", "known_error": "They weren't checked against measurements. In four cells of various glasses, VASP's wavenumbers agreed within about 5 cm⁻¹ (root mean square). So small a cell describes the lowest band poorly, and overstates a localised mode's participation ratio.", "columns": ["per cent of the modes", "their mean diffusivity in mm²/s", "per cent of the conductivity at 300 K", "their mean participation ratio at Γ", "per cent of the infrared intensity at Γ, by the Born charges of every cell"], "by_wavenumber_per_cm": {"0 to 100": [11.6, 0.5, 24.7, 0.22, 1.2], "100 to 200": [20.4, 0.324, 27.3, 0.27, 4.9], "200 to 300": [12.9, 0.22, 10.9, 0.3, 13.2], "300 to 400": [12.2, 0.278, 11.6, 0.3, 20.9], "400 to 500": [12.1, 0.304, 10.9, 0.29, 17.1], "500 to 600": [11.0, 0.287, 7.9, 0.27, 16.1], "600 to 700": [7.5, 0.287, 4.4, 0.23, 9.7], "700 to 800": [5.3, 0.177, 1.6, 0.15, 5.2], "800 to 900": [3.9, 0.117, 0.6, 0.09, 6.1], "900 to 1000": [2.1, 0.082, 0.2, 0.05, 3.4], "1000 to 1100": [0.9, 0.037, 0.0, 0.02, 2.2], "1100 to 1200": [0.1, 0.026, 0.0, 0.02, 0.1]}}, "dielectric_response": {"method": "Perturbation theory in r²SCAN+rVV10 by our DFT code, on a shifted 2×2×2 mesh, with the ions' part from the harmonic modes at Γ. One soft mode can dominate that part in a cell, so these are medians over every cell.", "known_error": "These weren't themselves checked against measurements. In 356 oxide cells both constants were a median 2% above those of a method in VASP, whose static constant erred by about 25% against measured oxides. That one was 1.6 to 1.8 times too high for five of nine films with much La or Zr, and only 0.4 to 0.6 of the four highest measured constants, those of Nb₂O₅, SrTa₂O₆, LaLuO₃ and a bismuth borate.", "electronic_dielectric_constant": 5.31, "static_dielectric_constant": 21.6, "mean_born_charges_e": {"Al": 2.85, "Hf": 4.57, "La": 4.27, "N": -3.1, "O": -2.59, "Si": 3.35}}, "run_times": ["r²SCAN+rVV10 relaxation, perturbation theory with a field and Allen–Feldman sums in our DFT code, 6 runs (97 to 102 atoms): 696 to 983 s each on 16 vCPUs (AMD EPYC)."]}